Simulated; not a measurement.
{"formula": "YNi2GeSi", "space_group": "I4mm", "property": "Bader charges", "method": {"name": "r²SCAN, with Bader's analysis of the density", "program": "our DFT code", "known_error": "In our tests on over 100 crystals, our DFT code's and VASP's mean charges of an element differed by 0.01 e in the median, and by about 0.3 e at most, in perchlorates, where our DFT code's match a calculation with all the electrons."}, "notes": ["A Bader charge is not an oxidation state: in a salt it's usually smaller, and in an alloy it also counts how the atoms share the space.", "Our own script averages the atoms' charges, and gives any maximum of the density on a bond between two like atoms of a non-metal or metalloid to those atoms.", "Electrons between the atoms, as in an electride, count as an atom's unless the density has a maximum there."], "values": {"mean_charges_e": {"Y": 1.74, "Ni": -0.5, "Ge": -0.6, "Si": -0.14}, "mean_basin_volumes_Å3": {"Y": 14.7, "Ni": 14.0, "Ge": 18.3, "Si": 15.6}}, "structure": {"cell": {"a": 3.986, "c": 9.645}, "sites": [["Y", "2a", 0, 0, 0], ["Ni", "4b", 0, 0.5, 0.244], ["Ge", "2a", 0, 0, 0.3739], ["Si", "2a", 0, 0, 0.6307]], "relaxed_in": "r²SCAN", "starting_structure": "a calculated one from the Open Quantum Materials Database"}, "ground_state": {"method": "r²SCAN", "program": "our DFT code", "energy_above_hull_meV_per_atom": 0, "magnetic_order": "none"}, "run_times": {"this_property": ["Our DFT code, r²SCAN single point with Bader charges (5 atoms, 1,200 k-points): 21 s on 4 vCPUs (AMD EPYC)."]}}